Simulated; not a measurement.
{"formula": "V5Si3", "space_group": "I4/mcm", "property": "dilute substitutional solute", "of": {"solute": "Cu"}, "method": {"name": "r²SCAN supercell, relaxed in a fixed cell and corrected for its strain", "program": "dft", "known_error": "In pure non-magnetic metals, plain r²SCAN missed 22 measured heats of solution by 0.13 eV on average and up to 0.5, 32 changes of volume by 0.6 Å³ and up to 3.8, with transition metals' the worst, and 18 bindings with a vacancy by 0.07 eV and up to 0.2, and all three heats at saturation were 0.3 to 0.7 eV too high; no compound was checked."}, "notes": ["One atom of Cu took the place of one of Si or V in a supercell of 48 atoms that repeats every 9.4 Å, and the atoms were relaxed in the fixed cell. Each of four unlike sites was calculated.", "An element's sites are numbered in the order in which the structure lists them."], "structure": {"cell": {"a": 9.351, "c": 4.697}, "sites": [["V", "4b", 0, 0.5, 0.25], ["V", "16k", 0.0745, 0.2246, 0], ["Si", "4a", 0, 0, 0.25], ["Si", "8h", 0.1659, 0.6659, 0]], "relaxed_in": "r²SCAN", "starting_structure": "a measured one from the Crystallography Open Database"}, "values": {"replaces": "Si", "site": ["Si", "4a", 0, 0, 0.25], "heat_of_solution_from_its_element_eV": 0.49, "chemical_potential_of_the_replaced_atom_for_that_heat_from_its_element_eV": -1.19, "heat_of_solution_at_saturation_eV": 0.49, "change_of_volume_Å3_per_solute_atom": 0.5}, "ground_state": {"method": "r²SCAN", "program": "dft", "energy_above_hull_meV_per_atom": 0, "magnetic_order": "none"}, "notes_on_the_results": {"notes": ["Its heat of solution on Si1 is 0.49 eV, counted from fcc Cu (space group Fm-3m). That is for the growth of the host that favours the solute most, with a chemical potential, counted from the element at 0 K, of −1.19 eV for Si, in equilibrium with solid V₃Si from the Materials Project. The heat would be 0.77 eV on V1, 0.84 eV on V2 and 0.96 eV on Si2, in the growth that favours each. So those differences needn't be site preferences. The Cu prefers the site of Si1 to that of V1 by 0.82 eV where the host is grown poorest in Si, and the site of V1 to that of Si1 by 0.62 eV where it is poorest in V. None of the compounds of Cu that were calculated would form first in that growth, so the heat at saturation is the same. The higher the heat at saturation, the less dissolves.", "With the Cu on Si1, relaxing moves the nearest atoms: 2 Si by 0.07 Å inwards; 8 V by 0.04 Å outwards. The Cu stays on the site, and as nearest neighbours has 2 Si at 2.28 Å and 8 V at 2.54 Å. By the cell's stress and the host's bulk modulus, each atom of Cu would swell the crystal by 0.5 Å³, or 4% of a mean atom's volume. The Cu has next to no moment.", "On V1 the Cu would change the volume by −0.8 Å³, and has 2 V at 2.42 Å and 4 Si at 2.47 Å. On V2 it would change the volume by −0.3 Å³, and has 6 Si at 2.43 to 2.78 Å and 5 V at 2.71 to 2.92 Å. On Si2 it would change the volume by −0.1 Å³, and has 10 V at 2.47 to 2.70 Å.", "No site between the atoms was calculated. Each cell was relaxed again after the Cu had been pushed 0.3 Å off its place, so that no symmetry could hold it. That gained no more than 0.02 eV. A lower form may still have been missed. Zero-point motion and the entropy of vibrations are left out."]}, "run_times": {"this_property": ["Choice of a supercell: 1 s on 16 vCPUs (Intel Xeon).", "r²SCAN single point (16 atoms, 648 k-points): 16 s on 4 vCPUs (AMD EPYC 9R45).", "r²SCAN single point, 10 runs: from 11 s (16 atoms, 648 k-points) to 2.4 min (48 atoms, 6×6×6 k-mesh) on 16 vCPUs (AMD EPYC), summing to 11 min.", "r²SCAN relaxation in a fixed cell, 12 runs (48 atoms, 3×3×3 k-mesh): from 20 s (4 steps) to 61 s (5 steps) on 16 vCPUs (AMD EPYC), summing to 7.9 min.", "Together these used 5.0 vCPU-hours.", "Its runs, timed or not, include those on the perfect crystal, but not any shared ones behind its elements' energies and its competing phases."]}}